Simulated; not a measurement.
{"formula": "La3Ni3Ga2", "space_group": "Cmcm", "property": "orbital make-up of the electronic states", "method": {"name": "r²SCAN, with Löwdin's projections of the states", "program": "our DFT code", "known_error": "In our tests on 61 crystals, our DFT code and VASP agreed within 0.05 eV on a centre and 1 point on a share nine times in ten, but another choice of orbitals often changes a share by 10 to 60% of itself, and typically moves a centre by 0.1 eV, or by 0.3 for an early metal's d and 0.7 for a metal's p."}, "notes": ["Our DFT code projects the states on free atoms' orbitals, made orthogonal by Löwdin's method, and our own script averages over energy, so counts and shares are approximate.", "A shell's centre is the mean energy of the middle 80% of its filled states, over all its element's atoms, and its marks are the means around their 10% and 90% points. Its count includes its share of the bonds, so a formally empty shell has one too.", "Energies are from the Fermi level, and states are counted down to −12 eV, or −17 for La 5d, Ga 4s and Ga 4p. A shell may have gaps between its marks, so its centre is a mean and needn't be a level. Weight in a distant band can pull a mark far out, and the centre too.", "Densities of states are of both spins, and are converged to about 5%, except beside narrow peaks and in dips. Those at the Fermi level are averaged over about 0.1 eV, so beside a steep edge they take in its tail.", "The rest of the states lies in shells that aren't named, such as most elements' outer s, or in no orbital, as between the atoms. Most metals' empty p shells aren't projected on, so their neighbours' counts and shares take in part of that weight.", "The d shell of La is wide enough to take in part of the neighbours' states, so its weight in the filled states and at the Fermi level can be too high.", "The f shell of La is empty in the free atom, so its count is mixed in from other states, and its weight in the filled states and at the Fermi level depends much on the projection."], "caution": "The crystal's structure or ground state is in some doubt; see the notes after the results.", "structure": {"cell": {"a": 4.211, "b": 11.473, "c": 13.677}, "sites": [["La", "4c", 0, 0.1415, 0.25], ["La", "8f", 0, 0.4233, 0.1115], ["Ni", "4c", 0, 0.8095, 0.25], ["Ni", "8f", 0, 0.108, 0.036], ["Ga", "8f", 0, 0.2835, 0.5799]], "relaxed_in": "r²SCAN", "starting_structure": "a calculated one from the Alexandria database"}, "values": {"filled_shells": {"La 5d": {"electrons_per_atom": 2.3, "centre_eV": -2.07, "lower_mark_eV": -5.3, "upper_mark_eV": -0.3}, "La 4f": {"electrons_per_atom": 0.2, "centre_eV": -1.45, "lower_mark_eV": -3.2, "upper_mark_eV": -0.2}, "Ni 3d": {"electrons_per_atom": 8.9, "centre_eV": -1.84, "lower_mark_eV": -2.6, "upper_mark_eV": -1.0}, "Ga 4s": {"electrons_per_atom": 1.2, "centre_eV": -6.52, "lower_mark_eV": -8.0, "upper_mark_eV": -2.9}, "Ga 4p": {"electrons_per_atom": 2.2, "centre_eV": -2.49, "lower_mark_eV": -5.4, "upper_mark_eV": -0.4}}, "states_at_the_fermi_level_per_eV_per_atom": 0.74, "mean_states_per_eV_per_atom_in_ranges_from_the_fermi_level": {"−1.5 to 0 eV": 0.92, "−0.3 to 0 eV": 0.73, "0 to 0.3 eV": 0.77, "0 to 1.5 eV": 0.8}, "shares_at_the_fermi_level_percent": {"La 5d": 42, "Ni 3d": 22, "Ga 4p": 17, "La 4f": 6, "Ga 4s": 2, "the rest": 11}, "states_at_the_fermi_level_per_eV_per_atom_of_its_element": {"La 5d": 0.84, "La 4f": 0.11, "Ni 3d": 0.44, "Ga 4s": 0.046, "Ga 4p": 0.51}}, "ground_state": {"method": "r²SCAN", "program": "our DFT code", "energy_above_hull_meV_per_atom": 62, "magnetic_order": "ferromagnetic", "kind_of_order_is_decided_in_this_method": false}, "notes_on_the_results": {"notes": ["Within 1.5 eV of the Fermi level the density of states, per eV and atom and averaged over about 0.1 eV, is highest (1.79) at the lower end of that range. Within 1.5 eV of the Fermi level it is lowest (0.69) at +0.40 eV.", "The remaining notes are on the crystal's structure and ground state.", "The magnetic order is undecided, since a rougher run with opposed spins, which are slight within the atomic spheres, ended near or below parallel spins and wasn't followed up. DFT often gives a metal weak moments that the real one lacks, so this one's may not be real."]}, "run_times": {"this_property": ["Our DFT code, r²SCAN single point with density of states, 3 runs (16 atoms, 1,445-point k-mesh for the density of states, spin-polarised): from 5.5 min (243 k-points) to 9.7 min (784 k-points) on 16 vCPUs, summing to 23 min."]}}